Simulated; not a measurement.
{"formula": "BaPtAuSn2", "space_group": "P4/nmm", "property": "surface energy and work function", "of": {"face": "(0 0 1)", "terminations": ["half a plane of Ba, with Sn at 1.21 Å beneath it as cut", "half a plane of Ba, with Pt at 1.47 Å beneath it as cut"]}, "method": {"name": "r²SCAN on a slab", "program": "dft", "known_error": "In our r²SCAN tests, work functions were 0.2 eV too low on average and up to 0.7 (37 faces of 16 crystals), and five elements' mean surface energies within 21% of measurement; compounds' are untested."}, "notes": ["The surface stress is rough: in our test on one face of a metal, it went from 0.8 to 1.9 N/m with the mesh and the thickness.", "The cut leaves half of one plane on each side, and a face that ends in a whole plane can have very different values.", "The cut breaks 17.2 Ba–Sn (3.62 to 3.65 Å), 8.6 Ba–Au (3.60 Å), 8.6 Ba–Pt (3.72 Å) and 4.3 Pt–Sn (2.69 Å) bonds per nm², for the two new faces together.", "The slab's two sides differ, so its energy and stress are their means, and any pair of numbers is in the order of the terminations.", "The slab is bare and stoichiometric. A learned potential (PET-OMat) chose its cut and starting positions, from which r²SCAN relaxed it, with its middle held. A reconstruction may have been missed, and no other thickness was tried.", "The values leave out spin–orbit coupling."], "values": {"mean_surface_energy_J_per_m2": 0.92, "work_function_eV": [2.09, 1.78], "mean_tensile_surface_stress_averaged_over_directions_N_per_m": 0.0, "outer_atoms_move_out_from_slab_middle_A": [{"Ba": -0.24}, {"Ba": -0.29}]}, "structure": {"origin_choice": 2, "cell": {"a": 4.823, "c": 10.806}, "sites": [["Ba", "2c", 0.25, 0.25, 0.2468], ["Pt", "2c", 0.25, 0.25, 0.6168], ["Au", "2a", 0.75, 0.25, 0], ["Sn", "2b", 0.75, 0.25, 0.5], ["Sn", "2c", 0.25, 0.25, 0.8653]], "relaxed_in": "r²SCAN", "starting_structure": "a calculated one from the Open Quantum Materials Database", "slab": {"atoms": 20, "thickness_A": 10.8, "surface_cell": {"a": 6.82, "b": 6.82, "gamma": 90.0}}}, "ground_state": {"method": "r²SCAN", "program": "dft", "energy_above_hull_meV_per_atom": 0, "magnetic_order": "none"}, "notes_on_the_results": {"notes": ["Another cut of this face gives 0.99 J/m², as the mean of its two sides.", "Another cut of this face gives 0.88 J/m²."]}, "run_times": {"this_property": ["The learned potential PET-OMat, first guess at the structure, which DFT may not use (10 atoms): 7 s on 4 vCPUs (Intel Xeon).", "The learned potential PET-OMat, screening and relaxations of candidate slabs, 4 runs (at most 112 atoms): from 31 s (1 face) to 6.1 min (13 faces) on 16 vCPUs, summing to 8.3 min.", "r²SCAN relaxation in a fixed cell, 6 runs (cell with vacuum): from 16 s (10 atoms, 64 k-points, 4 steps) to 2.6 min (30 atoms, 32 k-points, 9 steps) on 16 vCPUs (Intel Xeon), summing to 8.7 min.", "r²SCAN single point, 9 runs: from 27 s (10 atoms, 864 k-points) to 2.4 min (30 atoms, 60 k-points, cell with vacuum) on 16 vCPUs (Intel Xeon), summing to 9.3 min.", "r²SCAN single point (10 atoms, 144 k-points, cell with vacuum): 58 s on 4 vCPUs (Intel Xeon).", "Together these used 7.1 vCPU-hours.", "These runs were for 6 cuts of its faces together."]}}